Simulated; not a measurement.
{"step": "Al(CH3CH(CH2)CH3)F* → AlF* + CH3CH(CH2)CH3*", "abbreviations": {"CH3CH(CH2)CH3": "isobutyl, C4H9"}, "face": "NiAl(110)", "about": "Part of a network of reactions for the thermal atomic layer deposition of NiAl on itself. The slab was cut from the crystal at rev-vdW-DF2's lattice (a = 2.881 Å), and is 6.2 Å thick, with its lowest 50% of atoms held and Al and Ni outermost. In rev-vdW-DF2 it had the lowest surface energy of 8 endings of 5 low-index faces that aren't polar, each in its smallest cell, at chemical potentials midway between those of the film's equilibria with its two neighbouring solids. In rev-vdW-DF2's tests of this slab with Cl, CO and an adatom, a finer k-mesh than the energies' moved an energy of adsorption by up to 0.02 eV (1.2%), a wider cell (where the site was the same) by 0.01 eV (1.1%), and more held layers by 0.04 eV (2.9%), where the percentages are of those energies' mean size.", "method": "Plane-wave PAW DFT in our DFT code. rev-vdW-DF2 made the structures and vibrations, from starts that learned potentials proposed, and r²SCAN+rVV10, optB88-vdW and RPBE are single points on those structures. optB88-vdW is close kin to rev-vdW-DF2, so their agreement shows little, and RPBE has no dispersion, so it binds large fragments too weakly. A star marks what is adsorbed. Each fragment is alone in its cell on a clean face, where a film that grows is crowded and rough. Energies are electronic, with no zero-point energy unless they say so. The slab is Al32Ni32, with its lowest 32 atoms held, in a cell of 0.94 nm² by 25 Å, with a dipole correction. Its k-mesh is 2×2 shifted for structures and 3×3 for energies, which are extrapolated from a Gaussian smearing of 0.2 eV. Each energy had a search for lower electronic states. rev-vdW-DF2's also tested for a magnet, and the other methods have spin only where it found one. Wavenumbers are with the slab held still, so by the reduced mass the stretch of a bond to one of its atoms is too low, by up to about half where that atom is much the lighter. Reactants and products are each at their lowest found, and apart, from runs that aren't among those timed here. Atoms count as bonded within 1.22 times the sum of their covalent radii plus 0.1 Å, and hollows of different stacking aren't told apart.", "search": "The learned potential PET-MAD began 18 scans and 40 guesses with the bonds half made, and refined the lowest, which it also tried at 24 other places. Another learned potential climbed from 32 copies of the lowest tops. DFT tried 3 of the lowest paths, and a lower one may exist. Moves between sites and conformers are taken to be faster than the step. One calculator jumped between all these structures, which is the likely cause of any warning on its trajectory's energy.", "known_errors": ["Against 15 barriers of small molecules on Ru, Rh, Ir and NiAl, derived from measurements (three are those of functionals that match molecular beams, one of them RPBE), the mean absolute error was 0.41 eV (46% of the mean size) in rev-vdW-DF2, 0.50 (55%) in r²SCAN+rVV10, 0.35 (39%) in optB88-vdW and 0.16 (18%) in RPBE. On average rev-vdW-DF2 put the 7 from the gas 0.56 eV (77%) too low, the 5 splittings on the surface 0.29 eV (31%) too low and the 3 recombinations 0.28 eV (22%) too high. In rev-vdW-DF2, 29 differences between them of over 0.2 eV (0.87 on average) were 58% off, and 86% had the right sign. So rev-vdW-DF2 missed our pass mark (0.2 eV and 25%, with differences under 50% off and 85% right in sign). RPBE met it. Trends between faces are barely tested. No measured case had a halogen, a precursor or a large ligand, or was on Mo or a silicide.", "In all 26 whole reactions that were checked against tabulated enthalpies (of metal halides, carbonyls and RuO₄), all four methods put the way from the gaseous precursor to the film too far uphill, by a mean 1.6 to 1.9 eV a molecule (47% to 57% of the mean size). Their spread doesn't show this error, and how it's shared among the steps is unknown.", "A random 162 steps were searched again on PET-MAD alone, about three times as hard and from another seed. In rev-vdW-DF2 its top was over 0.1 eV lower (about 14% of a typical barrier) in 24, and that much higher in 11. Only 10 of the lower ones were converged saddles that lead to the products, and those were at most 0.5 eV lower.", "As a test of the program alone, VASP made r²SCAN+rVV10 single points on the same structures for 1099 steps of smaller fragments without spin. Its barriers differed from our DFT code's by a mean 0.004 eV (0.6% of their mean size), and by at most 0.03."], "outcome": "The top is a saddle that was converged on DFT's forces, with a negative curvature along its mode. DFT relaxations from its two sides gave the structures before and after it. Those could stop at 0.05 eV/Å, so either may be a shelf and no true minimum.", "top_above_the_reactants_eV": {"rev-vdW-DF2": 0.82, "r²SCAN+rVV10": 0.79, "optB88-vdW": 0.88, "RPBE": 1.1, "range": "0.31 eV, 35% of their mean size (0.09 eV without RPBE)"}, "reaction_energy_eV": {"rev-vdW-DF2": 0.74, "r²SCAN+rVV10": 0.71, "optB88-vdW": 0.81, "RPBE": 0.86, "range": "0.15 eV, 19% of their mean size (0.10 eV without RPBE)", "signs": "agree"}, "rates": {"about": "By transition-state theory, at kT/h over the highest in free energy of the top and the two sides, with no tunnelling, diffusion or count of equivalent paths. Where two fragments meet, a constant is per site, and is to be multiplied by both coverages. The adsorbate's atoms vibrate harmonically on a rigid slab, with imaginary modes and those under 50 cm⁻¹ raised to that, which understates the entropy of what is loosely bound.", "°C": [200, 300, 400], "forward": {"rev-vdW-DF2_zero_point_change_to_the_top_eV": -0.05, "rev-vdW-DF2_prefactor_over_the_top_at_300_°C_per_s": "2.1e+12", "log10_rate_constant_per_s": {"rev-vdW-DF2": [4.1, 5.5, 6.6], "r²SCAN+rVV10": [4.4, 5.8, 6.8], "optB88-vdW": [3.5, 5.0, 6.1], "RPBE": [1.1, 3.1, 4.5], "range": [3.3, 2.7, 2.3], "range_without_RPBE": [0.9, 0.8, 0.7]}}, "backward": {"rev-vdW-DF2_zero_point_change_to_the_top_eV": -0.02, "rev-vdW-DF2_prefactor_over_the_top_at_300_°C_per_s": "8.9e+11", "log10_rate_constant_per_s": {"rev-vdW-DF2": [11.2, 11.4, 11.5], "r²SCAN+rVV10": [11.2, 11.4, 11.5], "optB88-vdW": [11.4, 11.5, 11.6], "RPBE": [9.6, 10.0, 10.3], "range": [1.8, 1.5, 1.3], "range_without_RPBE": [0.2, 0.1, 0.1]}}}, "in_rev-vdW-DF2": {"apart": {"Al(CH3CH(CH2)CH3)F*": "Al to 2 Al and 2 Ni; F to 1 Al", "AlF*": "Al to 2 Al and 2 Ni", "CH3CH(CH2)CH3*": "C to 1 Al and 1 Ni"}, "along_the_path": {"before": {"eV_against_the_top_on_the_structures_mesh": -0.81, "parting_Al1–C2_Å": 1.97, "bonded": "Al to 2 Al and 2 Ni; F to 1 Al"}, "top": {"eV_against_the_top_on_the_structures_mesh": 0.0, "parting_Al1–C2_Å": 3.06, "bonded": "Al to 2 Al and 2 Ni; C to 1 Al"}, "after": {"eV_against_the_top_on_the_structures_mesh": -0.01, "parting_Al1–C2_Å": 3.27, "bonded": "Al to 2 Al and 2 Ni; C to 1 Al"}}, "at_the_top": {"bonds_to_the_slab_Å": {"Al1–Ni(s)": [2.34, 2.36], "Al1–Al(s)": [2.74, 2.76], "C2–Al(s)": [2.1]}, "own_bonds_Å": {"C2–C5": 1.54, "C5–C7": 1.53, "C5–C11": 1.53, "Al1–F15": 1.66}, "bader_charge_e": 0.05, "bader_charges_e": {"Al1": 1.59, "C2": -0.64, "C5": 0.07, "C7": 0.02, "C11": 0.01, "F15": -0.88}, "work_function_eV": {"clean": 4.89, "with_it": 4.83}, "d_band_centre_of_the_bonded_atoms_when_clean_eV": -1.53, "largest_move_of_a_slab_atom_Å": 0.15, "wavenumbers_cm-1": "27i 54 77 87 87 114 145 164 174 226 231 240 292 366 401 506 569 801 812 888 914 938 986 1047 1135 1152 1163 1274 1282 1344 1346 1366 1423 1429 1442 1446 2557 2692 2888 2911 2918 2975 2981 2995 3007", "structure_Å": "Al1 0.00 0.00 1.74; C2 -2.26 2.05 1.99; H3 -2.46 3.15 1.80; H4 -1.38 2.11 2.66; C5 -3.49 1.50 2.74; H6 -4.28 1.29 1.99; C7 -4.05 2.54 3.71; H8 -3.30 2.80 4.48; H9 -4.34 3.47 3.19; H10 -4.94 2.15 4.23; C11 -3.19 0.18 3.45; H12 -4.10 -0.21 3.93; H13 -2.42 0.32 4.23; H14 -2.83 -0.59 2.75; F15 0.12 0.01 3.40; Al(s) -1.85 1.19 0.12; Al(s) 1.66 -1.26 -0.06; Ni(s) 0.76 1.12 -0.17; Ni(s) -0.88 -1.17 -0.11"}}, "run_times": ["a search for a fragment's poses with the learned potential PET-MAD (79 atoms): 740 s on 16 vCPUs (Intel Xeon).", "a search for a step's saddles with the learned potential PET-MAD (79 atoms): 1,791 s on 16 vCPUs (Intel Xeon).", "rev-vdW-DF2 search for a saddle and its ends in our DFT code, with the learned potential PET-MAD choosing the steps, 2 runs (79 atoms): 305 to 448 s each on 16 vCPUs (AMD EPYC).", "rev-vdW-DF2 relaxation of a slab in our DFT code (64 atoms): 23 s on 16 vCPUs (AMD EPYC).", "rev-vdW-DF2 single point on a slab in our DFT code, with a search for lower electronic states, 3 runs (64 to 79 atoms): 12 to 246 s each on 16 vCPUs (AMD EPYC).", "r²SCAN+rVV10 single point on a slab in our DFT code, with a search for lower electronic states, 2 runs (64 to 79 atoms): 68 to 269 s each on 16 vCPUs (AMD EPYC, Intel Xeon).", "optB88-vdW single point on a slab in our DFT code, with a search for lower electronic states, 2 runs (64 to 79 atoms): 25 to 37 s each on 16 vCPUs (AMD EPYC).", "RPBE single point on a slab in our DFT code, with a search for lower electronic states, 2 runs (64 to 79 atoms): 17 to 104 s each on 16 vCPUs (AMD EPYC, Intel Xeon).", "searches for saddles and their ends with a learned potential, and not DFT (79 atoms): 27 s on one shared H100.", "rev-vdW-DF2 force constants of an adsorbate by finite differences in our DFT code, 3 runs (79 atoms): 294 to 856 s each on 16 vCPUs (AMD EPYC, Intel Xeon)."]}